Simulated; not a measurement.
{"title": "H₂(g) + CH₃* → H* + CH₄(g), at a surface Ga atom on GaN(11-20)", "sort": "exchange with a surface group", "process": "epitaxy on GaN from the vapour, or its doping, pretreatment or contamination", "equation": "H₂(g) + CH₃* → H* + CH₄(g)", "surface": "GaN(11-20): the unreconstructed a-plane. It is clean but for the reacting site. The site is two bonded surface atoms (Ga and N), of which the first bears CH₃ and the second H. The step takes place at the first of those two atoms. In the equation, * marks a group on the surface.", "molecules": ["hydrogen"], "series": [{"series": "exchange with a surface group, as the reaction changes (crystal: GaN; face: (11-20); cover of the other sites: none; other atom's group: H; at a surface Ga atom)", "what_changes": "the reaction", "here": "H₂(g) + CH₃* → H* + CH₄(g)"}, {"series": "exchange with a surface group, as the face changes (reaction: H₂(g) + CH₃* → H* + CH₄(g); crystal: GaN; cover of the other sites: none; other atom's group: H; at a surface Ga atom)", "what_changes": "the face", "here": "(11-20)"}, {"series": "exchange with a surface group, as the crystal changes (reaction: H₂(g) + CH₃* → H* + CH₄(g); face: (11-20); cover of the other sites: none; other atom's group: H)", "what_changes": "the crystal", "here": "GaN, at a surface Ga atom"}], "method": {"slab": "The slab has 5 atomic layers, and was built at the bulk's r²SCAN+rVV10 lattice constants. Its lowest layer is held, as is the underside's ending of H. The top's reconstruction and cover were chosen, and weren't tested against others. For this record DFT relaxed all but the 32 held atoms of the slab's 101 (Ga₄₀CH₂₀N₄₀), in a periodic cell of 11.01 by 10.35 Å at 90° (1.14 nm²) that is 25 Å high.", "dft": "Plane-wave PAW DFT in our DFT code, with a cutoff of 510 eV (around which the plane waves fade out), a 2×2 mesh of k-points shifted from Γ by 0.5 and 0.5 of a step, Gaussian smearing of 0.02 eV and a dipole correction. Each gas is one molecule in a box, at the same cutoff. Structures were converged on r²SCAN+rVV10's own forces, to 0.03 eV/Å unless a doubt says otherwise, by our optimiser, in which a learned potential only chooses the next point. Each energy is then a single point with a search for lower electronic states, magnetic ones included. The values in HSE06-D3(BJ), rev-vdW-DF2, RPBE and ωB97M-V are such single points on r²SCAN+rVV10's structures, and not those methods' own minima or saddles. RPBE has no dispersion term, so can put a state that dispersion binds, as it does a large adsorbed molecule, far too high. The values on a finer k-mesh are single points on the same structures. VASP 6.6.1 repeated r²SCAN+rVV10's single points, with its own PAW datasets and a cutoff of 600 eV.", "search": "Paths were searched with the potential PET-MAD (PET-MAD-S 1.6, learned from r²SCAN without spin), with D3(BJ) added. From 1 choice of reacting atoms it relaxed 112 poses with the bonds half made, tried to climb from 16 of them to saddles, and drove the bonds from 10 other starts, and found 24 paths, repeats included. 2 of the lowest paths were then tried in DFT. The record gives one that runs downhill from the gas if there is one, and otherwise the lowest, preferring those without side reactions. Each saddle has a negative curvature in DFT, and was followed down on both sides. A lower path, or another reaction altogether, may exist. Any barrier between the gas and the path's start wasn't searched for in DFT.", "zero_point_terms": "They are harmonic, from the vibrations of 11 atoms at and around the reacting bonds, with all the others held. Each is for r²SCAN+rVV10's own states, and needn't suit a method whose value is between others.", "warnings": "The optimiser's points go through the program's interface for dynamics, which can warn of a trajectory's energy whenever the search jumps to an unrelated structure. A real change of electronic state at a given structure shows against its single point, and is then listed as a doubt."}, "known_errors": ["This sort of step hasn't been checked against measurements. Where 17 of our saddles' energies from the gas were set against experiments, mostly for small molecules on silicon and metals, r²SCAN+rVV10 was off by 0.38 eV on average (70% of their mean size), and too low in 16. On the same structures the error was 0.30 eV (55%) in rev-vdW-DF2, 0.28 eV (51%) in RPBE.", "In 94 random steps of this kind, a second search with two to four times the tries found a path more than 0.1 eV lower, or one with no barrier, in 6, where barriers averaged 1.0 eV. Six slower ones hadn't ended, and neither search can find a mechanism that wasn't among its routes.", "On our structures, mostly of non-metals, VASP's single points repeated 133 of r²SCAN+rVV10's barriers to 0.008 eV on average (1% of their mean size), and 159 reaction energies to 0.012 eV (1%). A finer k-mesh moved such values by under 0.01 eV on average (under 1%), and by 0.17 eV at most.", "Energies are electronic ones, extrapolated to no smearing, with no zero-point, thermal or entropy terms and no spin–orbit coupling. They hold for this slab and coverage, and the slab's size wasn't varied for this case."], "doubts": ["Some of these results are doubtful; see the notes after them."], "reacting_bonds": {"site_and_mechanism": "the molecule's H atom bonds to the surface group's C atom, and the rest of the molecule stays on the surface", "bonds_to_form": ["H103–C98"], "bonds_to_break": ["H102–H103", "Ga10–C98"], "pairs_that_the_search_drew_together": ["H102–Ga10"]}, "outcome": "One saddle was found on the path.", "values": [{"quantity": "barrier", "definition": "The energy of the saddle less that of the path's start.", "eV": {"r²SCAN+rVV10": 1.18, "HSE06-D3(BJ)": 1.26, "rev-vdW-DF2": 1.17, "RPBE": 1.31, "ωB97M-V": 1.49, "r²SCAN+rVV10 on a finer k-mesh": 1.18, "r²SCAN+rVV10 in VASP": 1.17}, "agreement": "The slab's 4 methods with dispersion span 0.32 eV, or 27% of r²SCAN+rVV10's value.", "zero_point_term_to_add_eV": {"r²SCAN+rVV10": -0.02}}, {"quantity": "saddle's energy from the gas", "definition": "The energy of the saddle less that of the reactants apart. It's negative where the saddle lies below the gas's level.", "eV": {"r²SCAN+rVV10": 1.04, "HSE06-D3(BJ)": 1.11, "rev-vdW-DF2": 1.1, "RPBE": 1.42, "ωB97M-V": 1.33, "r²SCAN+rVV10 on a finer k-mesh": 1.04, "r²SCAN+rVV10 in VASP": 1.03}, "agreement": "The slab's 4 methods with dispersion agree on the sign, and span 0.29 eV, or 28% of r²SCAN+rVV10's value. RPBE, without dispersion, has the same sign as r²SCAN+rVV10.", "zero_point_term_to_add_eV": {"r²SCAN+rVV10": 0.06}}, {"quantity": "reverse barrier", "definition": "The energy of the saddle less that of the path's end.", "eV": {"r²SCAN+rVV10": 1.14, "HSE06-D3(BJ)": 1.18, "rev-vdW-DF2": 1.11, "RPBE": 1.25, "ωB97M-V": 1.41, "r²SCAN+rVV10 on a finer k-mesh": 1.14, "r²SCAN+rVV10 in VASP": 1.13}, "agreement": "The slab's 4 methods with dispersion span 0.30 eV, or 26% of r²SCAN+rVV10's value.", "zero_point_term_to_add_eV": {"r²SCAN+rVV10": -0.15}}, {"quantity": "largest rise", "definition": "Each method's own largest rise from one state to a later one, between the reactants and the products, among the states that it calculated. In r²SCAN+rVV10 it's from the path's start to the saddle.", "eV": {"r²SCAN+rVV10": 1.18, "HSE06-D3(BJ)": 1.26, "rev-vdW-DF2": 1.17, "RPBE": 1.42, "ωB97M-V": 1.49, "r²SCAN+rVV10 on a finer k-mesh": 1.18, "r²SCAN+rVV10 in VASP": 1.17}, "agreement": "The slab's 4 methods with dispersion span 0.32 eV, or 27% of r²SCAN+rVV10's value.", "zero_point_term_to_add_eV": {"r²SCAN+rVV10": -0.02}}, {"quantity": "adsorption energy", "definition": "The energy of the path's start less that of the reactants apart. It's negative where the gas binds, before it reacts. Only places near the reacting sites were searched.", "eV": {"r²SCAN+rVV10": -0.14, "HSE06-D3(BJ)": -0.16, "rev-vdW-DF2": -0.07, "RPBE": 0.11, "ωB97M-V": -0.16, "r²SCAN+rVV10 on a finer k-mesh": -0.14, "r²SCAN+rVV10 in VASP": -0.14}, "agreement": "The slab's 4 methods with dispersion agree on the sign, and span 0.09 eV, or 64% of r²SCAN+rVV10's value. RPBE, without dispersion, has the opposite sign to r²SCAN+rVV10.", "zero_point_term_to_add_eV": {"r²SCAN+rVV10": 0.08}}, {"quantity": "reaction energy", "definition": "The energy of the products apart less that of the reactants apart. It's negative where the step releases energy. The surface after was relaxed from this path's end, and may not be in its lowest form.", "eV": {"r²SCAN+rVV10": 0.26, "HSE06-D3(BJ)": 0.3, "rev-vdW-DF2": 0.23, "RPBE": 0.0, "ωB97M-V": 0.29, "r²SCAN+rVV10 on a finer k-mesh": 0.25, "r²SCAN+rVV10 in VASP": 0.24}, "agreement": "The slab's 4 methods with dispersion agree on the sign, and span 0.07 eV, or 27% of r²SCAN+rVV10's value.", "zero_point_term_to_add_eV": {"r²SCAN+rVV10": 0.16}}, {"quantity": "reaction energy to the lowest product found", "definition": "The same equation's energy, to the lowest product of a separate search over sites and conformers, which a learned potential proposed and DFT relaxed. No path to that product was calculated. This case's series take this value. In it Ga5 is bonded to H102, N4, N7 and N19; Ga10 is bonded to N12, N24 and N7; H102 is bonded to Ga5.", "eV": {"r²SCAN+rVV10": -0.45, "HSE06-D3(BJ)": -0.44, "rev-vdW-DF2": -0.42, "RPBE": -0.64, "ωB97M-V": -0.45, "r²SCAN+rVV10 on a finer k-mesh": -0.45, "r²SCAN+rVV10 in VASP": -0.46}, "agreement": "The slab's 4 methods with dispersion agree on the sign, and span 0.03 eV, or 7% of r²SCAN+rVV10's value. RPBE, without dispersion, has the same sign as r²SCAN+rVV10."}, {"quantity": "reaction energy before anything leaves", "definition": "The energy of the path's end less that of the reactants apart.", "eV": {"r²SCAN+rVV10": -0.09, "HSE06-D3(BJ)": -0.07, "rev-vdW-DF2": -0.01, "RPBE": 0.17, "ωB97M-V": -0.07, "r²SCAN+rVV10 on a finer k-mesh": -0.09, "r²SCAN+rVV10 in VASP": -0.1}, "agreement": "The slab's 4 methods with dispersion agree on the sign, and span 0.08 eV. RPBE, without dispersion, has the opposite sign to r²SCAN+rVV10.", "zero_point_term_to_add_eV": {"r²SCAN+rVV10": 0.2}}, {"quantity": "desorption energy of what leaves", "definition": "The energy of the products apart less that of the path's end. It includes the surface's relaxation afterwards, and no barrier to it was searched for.", "eV": {"r²SCAN+rVV10": 0.35, "HSE06-D3(BJ)": 0.36, "rev-vdW-DF2": 0.24, "RPBE": -0.17, "ωB97M-V": 0.37, "r²SCAN+rVV10 on a finer k-mesh": 0.35, "r²SCAN+rVV10 in VASP": 0.35}, "agreement": "The slab's 4 methods with dispersion agree on the sign, and span 0.13 eV, or 37% of r²SCAN+rVV10's value. RPBE, without dispersion, has the opposite sign to r²SCAN+rVV10.", "zero_point_term_to_add_eV": {"r²SCAN+rVV10": -0.04}}], "rate_constants": {"about": "log₁₀ of rates in s⁻¹ over one saddle at one site, by harmonic transition-state theory. Each takes its method's energies, and r²SCAN+rVV10's quantum vibrations of the atoms that the zero-point terms cover, with those under 50 cm⁻¹ raised to that. The spread is that of the methods with dispersion. It isn't the whole error, since tunnelling, other paths, anharmonic motion and the other atoms' entropy are left out. None is given where a barrier is too low for the theory, or from a molecule that the method binds by under 3kT. They haven't been checked against measurements, and aren't rates of growth or etching.", "tables": [{"of": "From the gas over the saddle. It's for a free site and an ideal gas at 1 Torr, and holds while adsorbed molecules mostly desorb again. None is given where they would mostly fill the site.", "rates": [{"celsius": 700, "log10_per_second": {"r²SCAN+rVV10": -2.3, "HSE06-D3(BJ)": -2.6, "rev-vdW-DF2": -2.6, "RPBE": -4.2, "ωB97M-V": -3.8}, "spread_in_decades": 1.5}, {"celsius": 900, "log10_per_second": {"r²SCAN+rVV10": -1.4, "HSE06-D3(BJ)": -1.6, "rev-vdW-DF2": -1.6, "RPBE": -3.0, "ωB97M-V": -2.6}, "spread_in_decades": 1.2}, {"celsius": 1100, "log10_per_second": {"r²SCAN+rVV10": -0.7, "HSE06-D3(BJ)": -0.9, "rev-vdW-DF2": -0.9, "RPBE": -2.0, "ωB97M-V": -1.7}, "spread_in_decades": 1.0}]}, {"of": "Backwards from the path's end over the saddle. The molecule can desorb instead, so this doesn't rank gases by how readily they react.", "rates": [{"celsius": 700, "log10_per_second": {"r²SCAN+rVV10": 6.4, "HSE06-D3(BJ)": 6.2, "rev-vdW-DF2": null, "RPBE": null, "ωB97M-V": 5.0}}, {"celsius": 900, "log10_per_second": {"r²SCAN+rVV10": 7.3, "HSE06-D3(BJ)": 7.1, "rev-vdW-DF2": null, "RPBE": null, "ωB97M-V": 6.1}}]}]}, "states": {"about": "All of these are r²SCAN+rVV10's, unless a key names another method. An atom's number is its place in the cell, and a bonded neighbour is any atom within about 1.3 times the sum of the covalent radii, which at a saddle can be a mere contact. Energies count from the surface before the step, with any arriving gas far away. An imaginary wavenumber is from DFT's curvature along a direction that the optimiser's model gave, so its size is a lower limit. Stiff vibrations are the harmonic ones above 1300 cm⁻¹, of the atoms around the reacting bonds alone. A slab's gap and edges are those of the whole thin slab at its k-points, surface states and underside included, so they aren't the material's own. Those points omit Γ, so they can overstate even the slab's gap, and serve only to compare states. Where a molecule has no bound empty level, its LUMO is a state of its box. The dipole is the whole cell's, and is positive where its positive end is on top.", "in_order": [{"state": "the surface before the step", "is": "a minimum", "lengths_Å": {"Ga10–C98": 1.95}, "stiff_vibrations_per_cm": [1444, 1469, 3022, 3104, 3131, 3462], "bonded_neighbours_Å": {"Ga10": "N12 1.89, N24 2.01, N7 2.07, C98 1.95", "C98": "H101 1.09, H99 1.09, H100 1.09, Ga10 1.95"}, "bader_charges_e": {"Ga10": 1.56, "C98": -0.41}, "gap_eV": {"r²SCAN+rVV10": 2.65, "HSE06-D3(BJ)": 3.51}, "band_edges_from_the_vacuum_eV": {"r²SCAN+rVV10": {"highest_filled": -5.63, "lowest_empty": -2.98}, "HSE06-D3(BJ)": {"highest_filled": -6.1, "lowest_empty": -2.6}}, "dipole_e_Å": 0.12}, {"state": "the arriving gas", "is": "a molecule of H₂", "lengths_Å": {"H102–H103": 0.74}, "stiff_vibrations_per_cm": [4431], "bonded_neighbours_Å": {"H102": "H103 0.74", "H103": "H102 0.74"}, "bader_charges_e": {"H102": 0.0, "H103": 0.0}, "homo_lumo_gap_eV": {"r²SCAN+rVV10": 10.91, "HSE06-D3(BJ)": 11.48}}, {"state": "the path's start", "is": "a minimum", "energy_eV": -0.14, "lengths_Å": {"H103–C98": 2.95, "H102–H103": 0.75, "Ga10–C98": 1.96, "H102–Ga10": 3.99}, "stiff_vibrations_per_cm": [1443, 1478, 3026, 3108, 3124, 3463, 4254], "bonded_neighbours_Å": {"Ga10": "N12 1.89, N24 2.01, N7 2.07, C98 1.96", "C98": "H101 1.09, H99 1.09, H100 1.09, Ga10 1.96", "H102": "H103 0.75", "H103": "H102 0.75"}, "bader_charges_e": {"Ga10": 1.56, "C98": -0.41, "H102": -0.02, "H103": 0.03, "sum over the atoms from the gas": 0.02}, "gap_eV": {"r²SCAN+rVV10": 2.7, "HSE06-D3(BJ)": 3.56}, "dipole_e_Å": 0.2}, {"state": "the saddle", "is": "a saddle", "energy_eV": 1.04, "lengths_Å": {"H103–C98": 1.47, "H102–H103": 1.02, "Ga10–C98": 2.11, "H102–Ga10": 3.09}, "angles_deg": {"H102–H103–C98": 163, "Ga10–C98–H103": 77}, "imaginary_wavenumber_per_cm": 1120, "stiff_vibrations_per_cm": [1343, 1439, 1486, 1546, 2879, 3051, 3135, 3454], "bonded_neighbours_Å": {"Ga10": "N12 1.85, N24 1.95, N7 2.03, C98 2.11", "C98": "H100 1.09, H99 1.09, H101 1.11, Ga10 2.11", "H102": "Ga14 1.77", "H103": "none"}, "bader_charges_e": {"Ga10": 1.63, "C98": -0.48, "H102": -0.36, "H103": 0.27}, "gap_eV": {"r²SCAN+rVV10": 2.74, "HSE06-D3(BJ)": 3.57}, "dipole_e_Å": 0.34, "other_bonds_since_the_reactants": "Ga14–H102 formed"}, {"state": "the path's end", "is": "a minimum", "energy_eV": -0.09, "lengths_Å": {"H103–C98": 1.09, "H102–H103": 2.26, "Ga10–C98": 2.64, "H102–Ga10": 3.86}, "bonded_neighbours_Å": {"Ga10": "N12 1.82, N24 1.88, N7 1.94", "C98": "H100 1.09, H99 1.09, H103 1.09, H101 1.10", "H102": "Ga14 1.55", "H103": "C98 1.09"}, "bader_charges_e": {"Ga10": 1.62, "C98": -0.1, "H102": -0.41, "H103": 0.06}, "gap_eV": {"r²SCAN+rVV10": 2.33, "HSE06-D3(BJ)": 3.15}, "dipole_e_Å": 0.27, "other_bonds_since_the_reactants": "Ga14–H102 formed"}, {"state": "the surface after the step", "is": "a minimum", "lengths_Å": {"H102–Ga10": 3.89}, "stiff_vibrations_per_cm": [1951, 3474], "bonded_neighbours_Å": {"Ga10": "N12 1.81, N24 1.87, N7 1.93", "H102": "Ga14 1.55"}, "bader_charges_e": {"Ga10": 1.58, "H102": -0.39}, "gap_eV": {"r²SCAN+rVV10": 2.22, "HSE06-D3(BJ)": 3.03}, "band_edges_from_the_vacuum_eV": {"r²SCAN+rVV10": {"highest_filled": -5.44, "lowest_empty": -3.22}, "HSE06-D3(BJ)": {"highest_filled": -5.86, "lowest_empty": -2.83}}, "dipole_e_Å": 0.09, "other_bonds_since_the_reactants": "Ga14–H102 formed"}, {"state": "the leaving gas", "is": "a molecule of CH₄", "lengths_Å": {"H103–C98": 1.09}, "bonded_neighbours_Å": {"C98": "H99 1.09, H103 1.09, H101 1.09, H100 1.09", "H103": "C98 1.09"}, "bader_charges_e": {"C98": 0.02, "H103": 0.0}, "homo_lumo_gap_eV": {"r²SCAN+rVV10": 9.74, "HSE06-D3(BJ)": 10.18}}]}, "structures": {"about": "Positions in Å of the reacting groups and the atoms that hold them, with the vacuum along +z. The slab is periodic in its plane, so two bonded atoms may be printed a cell apart. The minima and saddles are r²SCAN+rVV10's.", "the path's start": "N7 4.59 4.54 13.62; Ga10 6.52 5.25 13.83; N12 6.42 7.13 13.63; Ga14 10.25 7.90 13.47; N24 7.30 4.56 12.12; C98 7.19 4.59 15.55; H99 8.28 4.65 15.58; H100 6.79 5.22 16.36; H101 6.90 3.56 15.72; H102 9.34 7.48 15.55; H103 8.99 6.91 15.22", "the saddle": "N7 4.69 4.56 13.66; Ga10 6.55 5.37 13.69; N12 6.38 7.21 13.60; Ga14 10.06 7.78 13.67; N24 7.32 4.56 12.09; C98 7.63 4.96 15.45; H99 8.66 4.66 15.68; H100 7.15 5.41 16.32; H101 7.19 3.95 15.29; H102 9.00 6.89 14.78; H103 8.37 6.10 14.89", "the path's end": "N7 4.60 4.52 13.63; Ga10 6.35 5.34 13.49; N12 6.38 7.15 13.65; Ga14 10.09 7.82 13.85; N24 7.31 4.54 12.08; C98 7.39 4.65 15.81; H99 8.10 4.18 16.50; H100 6.53 5.02 16.37; H101 7.11 3.85 15.12; H102 9.31 7.26 15.07; H103 7.94 5.48 15.35"}, "notes_on_the_results": {"doubts": ["In its lowest product the fragment is on a neighbouring Ga atom, and the group's own site is bare, so the reaction energy includes any difference between those sites.", "DFT gives the path's start an imaginary vibration, of 208i cm⁻¹, so it may be no true minimum."]}, "run_times": ["relaxations with the learned potential PET-MAD and D3(BJ) (101 atoms): 32 s on 8 vCPUs (Intel Xeon).", "search for the step's paths with the learned potential PET-MAD and D3(BJ), 2 runs (103 atoms): 502 to 662 s each on 16 vCPUs (Intel Xeon).", "r²SCAN+rVV10 relaxation in our DFT code, with the learned potential PET-MAD choosing the steps, 8 runs (98 to 103 atoms): 42 to 286 s each on 16 vCPUs (AMD EPYC, Intel Xeon).", "r²SCAN+rVV10 single point in our DFT code, with a search for lower electronic states, 14 runs (98 to 103 atoms): 93 to 928 s each on 16 vCPUs (AMD EPYC, AMD EPYC 9755, Intel Xeon).", "r²SCAN+rVV10 relaxation of a molecule in our DFT code, with the learned potential PET-MAD choosing the steps, 2 runs (2 to 5 atoms): 15 to 26 s each on 8 vCPUs (AMD EPYC, AMD EPYC 9755).", "r²SCAN+rVV10 single point of a molecule in our DFT code, with a search for lower electronic states, 4 runs (2 to 5 atoms): 18 to 39 s each on 8 vCPUs (AMD EPYC, AMD EPYC 9755).", "r²SCAN+rVV10 search for saddles and their ends in our DFT code, with the learned potential PET-MAD choosing the steps (103 atoms): 1,501 s on 16 vCPUs (Intel Xeon).", "search for the lowest product with the learned potential PET-MAD and D3(BJ), 2 runs (103 atoms): 83 to 113 s each on 16 vCPUs (Intel Xeon).", "rev-vdW-DF2 single point in our DFT code, with a search for lower electronic states, 3 runs (98 to 101 atoms): 58 to 199 s each on 16 vCPUs (AMD EPYC, AMD EPYC 9755, Intel Xeon).", "RPBE single point in our DFT code, with a search for lower electronic states, 3 runs (98 to 101 atoms): 54 to 106 s each on 16 vCPUs (AMD EPYC, AMD EPYC 9755, Intel Xeon).", "HSE06-D3(BJ) single point in our DFT code, with a search for lower electronic states, 2 runs (98 atoms): 19 to 21 s each on one H100.", "ωB97M-V single point in our DFT code, with a search for lower electronic states, 2 runs (98 atoms): 45 to 60 s each on one H100.", "rev-vdW-DF2 single point of a molecule in our DFT code, with a search for lower electronic states, 2 runs (2 to 5 atoms): 9 to 23 s each on 8 vCPUs (AMD EPYC, AMD EPYC 9755).", "RPBE single point of a molecule in our DFT code, with a search for lower electronic states, 2 runs (2 to 5 atoms): 6 to 10 s each on 8 vCPUs (AMD EPYC, AMD EPYC 9755).", "HSE06-D3(BJ) single point of a molecule in our DFT code, with a search for lower electronic states, 2 runs (2 to 5 atoms): 9 to 27 s each on 8 vCPUs (AMD EPYC, AMD EPYC 9755).", "ωB97M-V single point of a molecule in our DFT code, with a search for lower electronic states, 2 runs (2 to 5 atoms): 22 to 77 s each on 8 vCPUs (AMD EPYC, AMD EPYC 9755).", "HSE06-D3(BJ) single point in our DFT code, with a search for lower electronic states (101 atoms): 705 s on 16 vCPUs (AMD EPYC).", "ωB97M-V single point in our DFT code, with a search for lower electronic states (101 atoms): 3,605 s on 16 vCPUs (Intel Xeon 6975P-C).", "rev-vdW-DF2 single points on 4 structures in our DFT code, with a search for lower electronic states (103 atoms): 403 s on 16 vCPUs (Intel Xeon).", "RPBE single points on 4 structures in our DFT code, with a search for lower electronic states (103 atoms): 526 s on 16 vCPUs (Intel Xeon).", "HSE06-D3(BJ) single points on 4 structures in our DFT code, with a search for lower electronic states (103 atoms): 2,055 s on 16 vCPUs (AMD EPYC).", "ωB97M-V single points on 4 structures in our DFT code, with a search for lower electronic states (103 atoms): 21,999 s on 16 vCPUs (Intel Xeon).", "r²SCAN+rVV10 single points on 4 structures in our DFT code, with a search for lower electronic states (103 atoms): 1,359 s on 16 vCPUs (Intel Xeon).", "r²SCAN+rVV10 force constants by finite differences in our DFT code, 5 runs (98 to 103 atoms): 560 to 2,592 s each on 16 vCPUs (AMD EPYC, Intel Xeon).", "r²SCAN+rVV10 force constants by finite differences in our DFT code, 2 runs (2 to 5 atoms): 22 to 144 s each on 8 vCPUs (AMD EPYC, AMD EPYC 9755)."]}